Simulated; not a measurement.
{"series": "A free film of polar orthorhombic (Pca2₁) ZrO2 with (001) faces, 6 layers of cations thick, in a 1×2 cell, at its crystal's own lattice", "what_changes": "what cancels the polarisation's bound charge", "about": "These values are gathered from the members' own records, and the series may have further members that aren't given here. A pair of members is compared in the methods that have both. The methods disagree on it if two put it in opposite orders, each by more than any stated margin, and it's otherwise too close to tell if one is within that margin. Signs are counted likewise. A percentage is null where the mean size is within the margin. Agreement between methods doesn't show that they're right.", "quantities": [{"quantity": "the film's energy over the compound's usual crystal, against free HF and H2O at 0 K, in meV per cation", "methods_and_checks": ["Single points, in VASP unless another code is named, on r²SCAN+rVV10 structures that the learned potential PET-MAD searched, at 0 K with static nuclei. One-shot HSE06 is HSE06's energy and levels on r²SCAN+rVV10's orbitals, without self-consistency. It hasn't been checked against measurements. A search with twice the effort, from another seed, found a lower form, by over 0.02 J/m², in 3 of 34 films with an ending or moved ions that keep their phase. The largest gain was 0.09 J/m², or 8% of their mean surface energy. The records give the forms so found, but a film with no such start may have missed as much."], "members": [{"member": "1 × (F⁻ added on the polarisation's positive face and O replaced by F on its negative one)", "note": "Its faces have over 11 μC/cm² of uncancelled charge.", "r²SCAN+rVV10": 472.6, "r²SCAN": 419.6, "PBEsol": 403.9, "LDA": 453.5, "one-shot HSE06": 402.3, "HSE06": 401.6}, {"member": "3 × (F⁻ added on the polarisation's positive face and O replaced by F on its negative one)", "note": "A film that we count as having left this phase is 0.02 J/m² lower in r²SCAN+rVV10. Its faces have over 11 μC/cm² of uncancelled charge. It seems to have split into two opposed polar domains, so no shift is given.", "r²SCAN+rVV10": 203.8, "r²SCAN": 161.6, "PBEsol": 172.2, "LDA": 193.7, "one-shot HSE06": 167.7, "HSE06": 167.6}], "agreement": {"margin": 3.0, "all methods": {"on_each_member's_sign": {"agree": 2, "disagree": 0}, "on_each_pair's_order": {"agree": 1, "disagree": 0}}, "r²SCAN against r²SCAN+rVV10": {"on_each_member's_sign": {"agree": 2, "disagree": 0}, "on_each_pair's_order": {"agree": 1, "disagree": 0}, "mean_difference": -47.6, "mean_absolute_difference_as_percent_of_the_mean_size": 14.1, "mean_absolute_difference_in_changes_between_members_as_percent_of_their_mean_size": 4.0}, "PBEsol against r²SCAN+rVV10": {"on_each_member's_sign": {"agree": 2, "disagree": 0}, "on_each_pair's_order": {"agree": 1, "disagree": 0}, "mean_difference": -50.2, "mean_absolute_difference_as_percent_of_the_mean_size": 14.8, "mean_absolute_difference_in_changes_between_members_as_percent_of_their_mean_size": 13.8}, "LDA against r²SCAN+rVV10": {"on_each_member's_sign": {"agree": 2, "disagree": 0}, "on_each_pair's_order": {"agree": 1, "disagree": 0}, "mean_difference": -14.6, "mean_absolute_difference_as_percent_of_the_mean_size": 4.3, "mean_absolute_difference_in_changes_between_members_as_percent_of_their_mean_size": 3.3}, "one-shot HSE06 against r²SCAN+rVV10": {"on_each_member's_sign": {"agree": 2, "disagree": 0}, "on_each_pair's_order": {"agree": 1, "disagree": 0}, "mean_difference": -53.2, "mean_absolute_difference_as_percent_of_the_mean_size": 15.7, "mean_absolute_difference_in_changes_between_members_as_percent_of_their_mean_size": 12.7}, "HSE06 against r²SCAN+rVV10": {"on_each_member's_sign": {"agree": 2, "disagree": 0}, "on_each_pair's_order": {"agree": 1, "disagree": 0}, "mean_difference": -53.6, "mean_absolute_difference_as_percent_of_the_mean_size": 15.8, "mean_absolute_difference_in_changes_between_members_as_percent_of_their_mean_size": 12.9}}}, {"quantity": "the film's gap, in eV", "methods_and_checks": [{"for": ["1 × (F⁻ added on the polarisation's positive face and O replaced by F on its negative one)", "1 × (O²⁻ added on the polarisation's positive face and O²⁻ taken off on its negative one)", "3 × (F⁻ added on the polarisation's positive face and O replaced by F on its negative one)"], "about": "Single points, in VASP unless another code is named, on r²SCAN+rVV10 structures that the learned potential PET-MAD searched, at 0 K with static nuclei. One-shot HSE06 is HSE06's energy and levels on r²SCAN+rVV10's orbitals, without self-consistency. The crystals' ionisation energies in HSE06, one-shot or self-consistent, against 9 from photoemission on oxides and GaN: 7% off on average (our mark is 10%), and 3 are too large in size; the changes between them are 71% off (mark 50%), and 24 of 27 go the right way. This missed our marks. A search with twice the effort, from another seed, found a lower form, by over 0.02 J/m², in 3 of 34 films with an ending or moved ions that keep their phase. The largest gain was 0.09 J/m², or 8% of their mean surface energy. The records give the forms so found, but a film with no such start may have missed as much. One-shot gaps are wider than self-consistent ones by 10% in TiO2, 32% in CeO2, and within 5% of them in our other compounds that had both."}, {"for": ["1 × (OH⁻ added on the polarisation's positive face and H⁺ added on its negative one)", "2 × (OH⁻ added on the polarisation's positive face and H⁺ added on its negative one)", "3 × (OH⁻ added on the polarisation's positive face and H⁺ added on its negative one)"], "about": "Single points, in VASP unless another code is named, on r²SCAN+rVV10 structures that the learned potential PET-MAD searched, at 0 K with static nuclei. One-shot HSE06 is HSE06's energy and levels on r²SCAN+rVV10's orbitals, without self-consistency. The crystals' ionisation energies in HSE06, one-shot or self-consistent, against 9 from photoemission on oxides and GaN: 7% off on average (our mark is 10%), and 3 are too large in size; the changes between them are 71% off (mark 50%), and 24 of 27 go the right way. This missed our marks. A search with twice the effort, from another seed, found a lower form, by over 0.02 J/m², in 3 of 34 films with an ending or moved ions that keep their phase. The largest gain was 0.09 J/m², or 8% of their mean surface energy. The records give the forms so found, but a film with no such start may have missed as much. With hydrogen on the faces, the levels depend on which of several nearly tied arrangements is lowest. In 33 of our first 94 watered films with several forms, those within 0.1 eV of each other differed by over 0.5 eV in the vacuum's step, and by up to 1.9 eV, or 30% of an ionisation energy. One-shot gaps are wider than self-consistent ones by 10% in TiO2, 32% in CeO2, and within 5% of them in our other compounds that had both."}], "members": [{"member": "1 × (F⁻ added on the polarisation's positive face and O replaced by F on its negative one)", "note": "Its faces have over 11 μC/cm² of uncancelled charge.", "r²SCAN+rVV10": 4.03, "one-shot HSE06": 5.23, "HSE06": 5.13}, {"member": "1 × (OH⁻ added on the polarisation's positive face and H⁺ added on its negative one)", "note": "Its faces have over 11 μC/cm² of uncancelled charge.", "r²SCAN+rVV10": 3.98, "one-shot HSE06": 5.19, "HSE06": 5.05}, {"member": "1 × (O²⁻ added on the polarisation's positive face and O²⁻ taken off on its negative one)", "note": "A film that we count as having left this phase is 0.17 J/m² lower in r²SCAN+rVV10. Any faces with which it leaves its phase are passed over, so its faces needn't be those that it has at other thicknesses.", "r²SCAN+rVV10": 3.86, "one-shot HSE06": 5.04, "HSE06": 4.95}, {"member": "2 × (OH⁻ added on the polarisation's positive face and H⁺ added on its negative one)", "r²SCAN+rVV10": 4.14, "one-shot HSE06": 5.34, "HSE06": 5.17}, {"member": "3 × (F⁻ added on the polarisation's positive face and O replaced by F on its negative one)", "note": "A film that we count as having left this phase is 0.02 J/m² lower in r²SCAN+rVV10. Its faces have over 11 μC/cm² of uncancelled charge. It seems to have split into two opposed polar domains, so no shift is given.", "r²SCAN+rVV10": 4.1, "one-shot HSE06": 5.34, "HSE06": 5.25}, {"member": "3 × (OH⁻ added on the polarisation's positive face and H⁺ added on its negative one)", "note": "Its faces have over 11 μC/cm² of uncancelled charge. It seems to have split into two opposed polar domains, so no shift is given.", "r²SCAN+rVV10": 4.32, "one-shot HSE06": 5.54, "HSE06": 5.45}], "agreement": {"margin": 0.05, "all methods": {"on_each_member's_sign": {"agree": 6, "disagree": 0}, "on_each_pair's_order": {"agree": 12, "disagree": 0, "too_close_to_tell": 3}}, "one-shot HSE06 against r²SCAN+rVV10": {"on_each_member's_sign": {"agree": 6, "disagree": 0}, "on_each_pair's_order": {"agree": 13, "disagree": 0, "too_close_to_tell": 2}, "mean_difference": 1.21, "mean_absolute_difference_as_percent_of_the_mean_size": 29.7, "mean_absolute_difference_in_changes_between_members_as_percent_of_their_mean_size": 13.0}, "HSE06 against r²SCAN+rVV10": {"on_each_member's_sign": {"agree": 6, "disagree": 0}, "on_each_pair's_order": {"agree": 12, "disagree": 0, "too_close_to_tell": 3}, "mean_difference": 1.09, "mean_absolute_difference_as_percent_of_the_mean_size": 26.9, "mean_absolute_difference_in_changes_between_members_as_percent_of_their_mean_size": 27.7}}}, {"quantity": "the crystal's ionisation energy through the film's faces, as their mean, in eV", "methods_and_checks": [{"for": ["1 × (F⁻ added on the polarisation's positive face and O replaced by F on its negative one)", "1 × (O²⁻ added on the polarisation's positive face and O²⁻ taken off on its negative one)", "3 × (F⁻ added on the polarisation's positive face and O replaced by F on its negative one)"], "about": "Single points, in VASP unless another code is named, on r²SCAN+rVV10 structures that the learned potential PET-MAD searched, at 0 K with static nuclei. One-shot HSE06 is HSE06's energy and levels on r²SCAN+rVV10's orbitals, without self-consistency. The crystals' ionisation energies in HSE06, one-shot or self-consistent, against 9 from photoemission on oxides and GaN: 7% off on average (our mark is 10%), and 3 are too large in size; the changes between them are 71% off (mark 50%), and 24 of 27 go the right way. This missed our marks. A search with twice the effort, from another seed, found a lower form, by over 0.02 J/m², in 3 of 34 films with an ending or moved ions that keep their phase. The largest gain was 0.09 J/m², or 8% of their mean surface energy. The records give the forms so found, but a film with no such start may have missed as much. One-shot gaps are wider than self-consistent ones by 10% in TiO2, 32% in CeO2, and within 5% of them in our other compounds that had both."}, {"for": ["1 × (OH⁻ added on the polarisation's positive face and H⁺ added on its negative one)", "2 × (OH⁻ added on the polarisation's positive face and H⁺ added on its negative one)", "3 × (OH⁻ added on the polarisation's positive face and H⁺ added on its negative one)"], "about": "Single points, in VASP unless another code is named, on r²SCAN+rVV10 structures that the learned potential PET-MAD searched, at 0 K with static nuclei. One-shot HSE06 is HSE06's energy and levels on r²SCAN+rVV10's orbitals, without self-consistency. The crystals' ionisation energies in HSE06, one-shot or self-consistent, against 9 from photoemission on oxides and GaN: 7% off on average (our mark is 10%), and 3 are too large in size; the changes between them are 71% off (mark 50%), and 24 of 27 go the right way. This missed our marks. A search with twice the effort, from another seed, found a lower form, by over 0.02 J/m², in 3 of 34 films with an ending or moved ions that keep their phase. The largest gain was 0.09 J/m², or 8% of their mean surface energy. The records give the forms so found, but a film with no such start may have missed as much. With hydrogen on the faces, the levels depend on which of several nearly tied arrangements is lowest. In 33 of our first 94 watered films with several forms, those within 0.1 eV of each other differed by over 0.5 eV in the vacuum's step, and by up to 1.9 eV, or 30% of an ionisation energy. One-shot gaps are wider than self-consistent ones by 10% in TiO2, 32% in CeO2, and within 5% of them in our other compounds that had both."}], "members": [{"member": "1 × (F⁻ added on the polarisation's positive face and O replaced by F on its negative one)", "note": "Its faces have over 11 μC/cm² of uncancelled charge."}, {"member": "1 × (OH⁻ added on the polarisation's positive face and H⁺ added on its negative one)", "note": "Its faces have over 11 μC/cm² of uncancelled charge."}, {"member": "1 × (O²⁻ added on the polarisation's positive face and O²⁻ taken off on its negative one)", "note": "A film that we count as having left this phase is 0.17 J/m² lower in r²SCAN+rVV10. Any faces with which it leaves its phase are passed over, so its faces needn't be those that it has at other thicknesses.", "r²SCAN+rVV10": 7.68, "one-shot HSE06": 8.43, "HSE06": 8.45}, {"member": "2 × (OH⁻ added on the polarisation's positive face and H⁺ added on its negative one)", "r²SCAN+rVV10": 6.28, "one-shot HSE06": 7.03, "HSE06": 6.98}, {"member": "3 × (F⁻ added on the polarisation's positive face and O replaced by F on its negative one)", "note": "A film that we count as having left this phase is 0.02 J/m² lower in r²SCAN+rVV10. Its faces have over 11 μC/cm² of uncancelled charge. It seems to have split into two opposed polar domains, so no shift is given."}, {"member": "3 × (OH⁻ added on the polarisation's positive face and H⁺ added on its negative one)", "note": "Its faces have over 11 μC/cm² of uncancelled charge. It seems to have split into two opposed polar domains, so no shift is given."}], "agreement": {"margin": 0.05, "all methods": {"on_each_member's_sign": {"agree": 2, "disagree": 0}, "on_each_pair's_order": {"agree": 1, "disagree": 0}}, "one-shot HSE06 against r²SCAN+rVV10": {"on_each_member's_sign": {"agree": 2, "disagree": 0}, "on_each_pair's_order": {"agree": 1, "disagree": 0}, "mean_difference": 0.75, "mean_absolute_difference_as_percent_of_the_mean_size": 10.7, "mean_absolute_difference_in_changes_between_members_as_percent_of_their_mean_size": 0.0}, "HSE06 against r²SCAN+rVV10": {"on_each_member's_sign": {"agree": 2, "disagree": 0}, "on_each_pair's_order": {"agree": 1, "disagree": 0}, "mean_difference": 0.735, "mean_absolute_difference_as_percent_of_the_mean_size": 10.5, "mean_absolute_difference_in_changes_between_members_as_percent_of_their_mean_size": 5.0}}}, {"quantity": "the mean surface stress, in N/m", "methods_and_checks": ["Single points, in VASP unless another code is named, on r²SCAN+rVV10 structures that the learned potential PET-MAD searched, at 0 K with static nuclei. One-shot HSE06 is HSE06's energy and levels on r²SCAN+rVV10's orbitals, without self-consistency. It hasn't been checked against measurements. A search with twice the effort, from another seed, found a lower form, by over 0.02 J/m², in 3 of 34 films with an ending or moved ions that keep their phase. The largest gain was 0.09 J/m², or 8% of their mean surface energy. The records give the forms so found, but a film with no such start may have missed as much."], "members": [{"member": "1 × (F⁻ added on the polarisation's positive face and O replaced by F on its negative one)", "note": "Its faces have over 11 μC/cm² of uncancelled charge."}, {"member": "1 × (OH⁻ added on the polarisation's positive face and H⁺ added on its negative one)", "note": "Its faces have over 11 μC/cm² of uncancelled charge."}, {"member": "1 × (O²⁻ added on the polarisation's positive face and O²⁻ taken off on its negative one)", "note": "A film that we count as having left this phase is 0.17 J/m² lower in r²SCAN+rVV10. Any faces with which it leaves its phase are passed over, so its faces needn't be those that it has at other thicknesses.", "r²SCAN+rVV10": 0.77}, {"member": "2 × (OH⁻ added on the polarisation's positive face and H⁺ added on its negative one)", "r²SCAN+rVV10": 1.29}, {"member": "3 × (F⁻ added on the polarisation's positive face and O replaced by F on its negative one)", "note": "A film that we count as having left this phase is 0.02 J/m² lower in r²SCAN+rVV10. Its faces have over 11 μC/cm² of uncancelled charge. It seems to have split into two opposed polar domains, so no shift is given."}, {"member": "3 × (OH⁻ added on the polarisation's positive face and H⁺ added on its negative one)", "note": "Its faces have over 11 μC/cm² of uncancelled charge. It seems to have split into two opposed polar domains, so no shift is given."}]}, {"quantity": "the vacuum's level beside the polarisation's negative face, over that beside its positive one, in eV", "methods_and_checks": [{"for": ["1 × (F⁻ added on the polarisation's positive face and O replaced by F on its negative one)", "1 × (O²⁻ added on the polarisation's positive face and O²⁻ taken off on its negative one)", "3 × (F⁻ added on the polarisation's positive face and O replaced by F on its negative one)"], "about": "Single points, in VASP unless another code is named, on r²SCAN+rVV10 structures that the learned potential PET-MAD searched, at 0 K with static nuclei. One-shot HSE06 is HSE06's energy and levels on r²SCAN+rVV10's orbitals, without self-consistency. It hasn't been checked against measurements. A search with twice the effort, from another seed, found a lower form, by over 0.02 J/m², in 3 of 34 films with an ending or moved ions that keep their phase. The largest gain was 0.09 J/m², or 8% of their mean surface energy. The records give the forms so found, but a film with no such start may have missed as much."}, {"for": ["1 × (OH⁻ added on the polarisation's positive face and H⁺ added on its negative one)", "2 × (OH⁻ added on the polarisation's positive face and H⁺ added on its negative one)", "3 × (OH⁻ added on the polarisation's positive face and H⁺ added on its negative one)"], "about": "Single points, in VASP unless another code is named, on r²SCAN+rVV10 structures that the learned potential PET-MAD searched, at 0 K with static nuclei. One-shot HSE06 is HSE06's energy and levels on r²SCAN+rVV10's orbitals, without self-consistency. It hasn't been checked against measurements. A search with twice the effort, from another seed, found a lower form, by over 0.02 J/m², in 3 of 34 films with an ending or moved ions that keep their phase. The largest gain was 0.09 J/m², or 8% of their mean surface energy. The records give the forms so found, but a film with no such start may have missed as much. With hydrogen on the faces, the levels depend on which of several nearly tied arrangements is lowest. In 33 of our first 94 watered films with several forms, those within 0.1 eV of each other differed by over 0.5 eV in the vacuum's step, and by up to 1.9 eV, or 30% of an ionisation energy."}], "members": [{"member": "1 × (F⁻ added on the polarisation's positive face and O replaced by F on its negative one)", "note": "Its faces have over 11 μC/cm² of uncancelled charge.", "r²SCAN+rVV10": -0.45, "r²SCAN": -0.45, "PBEsol": -0.41, "LDA": -0.41}, {"member": "1 × (OH⁻ added on the polarisation's positive face and H⁺ added on its negative one)", "note": "Its faces have over 11 μC/cm² of uncancelled charge.", "r²SCAN+rVV10": -1.21, "r²SCAN": -1.21, "PBEsol": -1.15, "LDA": -1.17}, {"member": "1 × (O²⁻ added on the polarisation's positive face and O²⁻ taken off on its negative one)", "note": "A film that we count as having left this phase is 0.17 J/m² lower in r²SCAN+rVV10. Any faces with which it leaves its phase are passed over, so its faces needn't be those that it has at other thicknesses.", "r²SCAN+rVV10": 0.55, "r²SCAN": 0.55, "PBEsol": 0.51, "LDA": 0.52}, {"member": "2 × (OH⁻ added on the polarisation's positive face and H⁺ added on its negative one)", "r²SCAN+rVV10": -0.9, "r²SCAN": -0.9, "PBEsol": -0.88, "LDA": -0.91}, {"member": "3 × (F⁻ added on the polarisation's positive face and O replaced by F on its negative one)", "note": "A film that we count as having left this phase is 0.02 J/m² lower in r²SCAN+rVV10. Its faces have over 11 μC/cm² of uncancelled charge. It seems to have split into two opposed polar domains, so no shift is given.", "r²SCAN+rVV10": 0.31, "r²SCAN": 0.31, "PBEsol": 0.3, "LDA": 0.31}, {"member": "3 × (OH⁻ added on the polarisation's positive face and H⁺ added on its negative one)", "note": "Its faces have over 11 μC/cm² of uncancelled charge. It seems to have split into two opposed polar domains, so no shift is given.", "r²SCAN+rVV10": -0.45, "r²SCAN": -0.45, "PBEsol": -0.45, "LDA": -0.47}], "agreement": {"margin": 0.05, "all methods": {"on_each_member's_sign": {"agree": 6, "disagree": 0}, "on_each_pair's_order": {"agree": 14, "disagree": 0, "too_close_to_tell": 1}}, "r²SCAN against r²SCAN+rVV10": {"on_each_member's_sign": {"agree": 6, "disagree": 0}, "on_each_pair's_order": {"agree": 14, "disagree": 0, "too_close_to_tell": 1}, "mean_difference": 0.0, "mean_absolute_difference_as_percent_of_the_mean_size": 0.0, "mean_absolute_difference_in_changes_between_members_as_percent_of_their_mean_size": 0.0}, "PBEsol against r²SCAN+rVV10": {"on_each_member's_sign": {"agree": 6, "disagree": 0}, "on_each_pair's_order": {"agree": 14, "disagree": 0, "too_close_to_tell": 1}, "mean_difference": 0.0117, "mean_absolute_difference_as_percent_of_the_mean_size": 4.4, "mean_absolute_difference_in_changes_between_members_as_percent_of_their_mean_size": 5.4}, "LDA against r²SCAN+rVV10": {"on_each_member's_sign": {"agree": 6, "disagree": 0}, "on_each_pair's_order": {"agree": 14, "disagree": 0, "too_close_to_tell": 1}, "mean_difference": 0.00333, "mean_absolute_difference_as_percent_of_the_mean_size": 3.6, "mean_absolute_difference_in_changes_between_members_as_percent_of_their_mean_size": 4.3}}}, {"quantity": "the polar shift in the film's middle, as a percentage of the crystal's", "methods_and_checks": [{"for": ["1 × (F⁻ added on the polarisation's positive face and O replaced by F on its negative one)", "1 × (O²⁻ added on the polarisation's positive face and O²⁻ taken off on its negative one)", "3 × (F⁻ added on the polarisation's positive face and O replaced by F on its negative one)"], "about": "Single points, in VASP unless another code is named, on r²SCAN+rVV10 structures that the learned potential PET-MAD searched, at 0 K with static nuclei. One-shot HSE06 is HSE06's energy and levels on r²SCAN+rVV10's orbitals, without self-consistency. It hasn't been checked against measurements. A search with twice the effort, from another seed, found a lower form, by over 0.02 J/m², in 3 of 34 films with an ending or moved ions that keep their phase. The largest gain was 0.09 J/m², or 8% of their mean surface energy. The records give the forms so found, but a film with no such start may have missed as much."}, {"for": ["1 × (OH⁻ added on the polarisation's positive face and H⁺ added on its negative one)", "2 × (OH⁻ added on the polarisation's positive face and H⁺ added on its negative one)", "3 × (OH⁻ added on the polarisation's positive face and H⁺ added on its negative one)"], "about": "Single points, in VASP unless another code is named, on r²SCAN+rVV10 structures that the learned potential PET-MAD searched, at 0 K with static nuclei. One-shot HSE06 is HSE06's energy and levels on r²SCAN+rVV10's orbitals, without self-consistency. It hasn't been checked against measurements. A search with twice the effort, from another seed, found a lower form, by over 0.02 J/m², in 3 of 34 films with an ending or moved ions that keep their phase. The largest gain was 0.09 J/m², or 8% of their mean surface energy. The records give the forms so found, but a film with no such start may have missed as much. With hydrogen on the faces, the levels depend on which of several nearly tied arrangements is lowest. In 33 of our first 94 watered films with several forms, those within 0.1 eV of each other differed by over 0.5 eV in the vacuum's step, and by up to 1.9 eV, or 30% of an ionisation energy."}], "members": [{"member": "1 × (F⁻ added on the polarisation's positive face and O replaced by F on its negative one)", "note": "Its faces have over 11 μC/cm² of uncancelled charge.", "r²SCAN+rVV10": 56.0}, {"member": "1 × (OH⁻ added on the polarisation's positive face and H⁺ added on its negative one)", "note": "Its faces have over 11 μC/cm² of uncancelled charge.", "r²SCAN+rVV10": 60.0}, {"member": "1 × (O²⁻ added on the polarisation's positive face and O²⁻ taken off on its negative one)", "note": "A film that we count as having left this phase is 0.17 J/m² lower in r²SCAN+rVV10. Any faces with which it leaves its phase are passed over, so its faces needn't be those that it has at other thicknesses.", "r²SCAN+rVV10": 111.0}, {"member": "2 × (OH⁻ added on the polarisation's positive face and H⁺ added on its negative one)", "r²SCAN+rVV10": 109.0}, {"member": "3 × (F⁻ added on the polarisation's positive face and O replaced by F on its negative one)", "note": "A film that we count as having left this phase is 0.02 J/m² lower in r²SCAN+rVV10. Its faces have over 11 μC/cm² of uncancelled charge. It seems to have split into two opposed polar domains, so no shift is given."}, {"member": "3 × (OH⁻ added on the polarisation's positive face and H⁺ added on its negative one)", "note": "Its faces have over 11 μC/cm² of uncancelled charge. It seems to have split into two opposed polar domains, so no shift is given."}]}, {"quantity": "the film's energy over the compound's usual crystal, against free H2O at 0 K, in meV per cation", "methods_and_checks": ["Single points, in VASP unless another code is named, on r²SCAN+rVV10 structures that the learned potential PET-MAD searched, at 0 K with static nuclei. One-shot HSE06 is HSE06's energy and levels on r²SCAN+rVV10's orbitals, without self-consistency. It hasn't been checked against measurements. A search with twice the effort, from another seed, found a lower form, by over 0.02 J/m², in 3 of 34 films with an ending or moved ions that keep their phase. The largest gain was 0.09 J/m², or 8% of their mean surface energy. The records give the forms so found, but a film with no such start may have missed as much."], "members": [{"member": "1 × (OH⁻ added on the polarisation's positive face and H⁺ added on its negative one)", "note": "Its faces have over 11 μC/cm² of uncancelled charge.", "r²SCAN+rVV10": 501.9, "r²SCAN": 451.8, "PBEsol": 428.8, "LDA": 473.8, "one-shot HSE06": 434.1, "HSE06": 433.5}, {"member": "2 × (OH⁻ added on the polarisation's positive face and H⁺ added on its negative one)", "r²SCAN+rVV10": 403.5, "r²SCAN": 366.4, "PBEsol": 352.3, "LDA": 375.5, "one-shot HSE06": 363.9, "HSE06": 364.0}, {"member": "3 × (OH⁻ added on the polarisation's positive face and H⁺ added on its negative one)", "note": "Its faces have over 11 μC/cm² of uncancelled charge. It seems to have split into two opposed polar domains, so no shift is given.", "r²SCAN+rVV10": 298.9, "r²SCAN": 264.4, "PBEsol": 252.6, "LDA": 262.1, "one-shot HSE06": 264.7, "HSE06": 264.7}], "agreement": {"margin": 3.0, "all methods": {"on_each_member's_sign": {"agree": 3, "disagree": 0}, "on_each_pair's_order": {"agree": 3, "disagree": 0}}, "r²SCAN against r²SCAN+rVV10": {"on_each_member's_sign": {"agree": 3, "disagree": 0}, "on_each_pair's_order": {"agree": 3, "disagree": 0}, "mean_difference": -40.6, "mean_absolute_difference_as_percent_of_the_mean_size": 10.1, "mean_absolute_difference_in_changes_between_members_as_percent_of_their_mean_size": 7.7}, "PBEsol against r²SCAN+rVV10": {"on_each_member's_sign": {"agree": 3, "disagree": 0}, "on_each_pair's_order": {"agree": 3, "disagree": 0}, "mean_difference": -56.9, "mean_absolute_difference_as_percent_of_the_mean_size": 14.2, "mean_absolute_difference_in_changes_between_members_as_percent_of_their_mean_size": 13.2}, "LDA against r²SCAN+rVV10": {"on_each_member's_sign": {"agree": 3, "disagree": 0}, "on_each_pair's_order": {"agree": 3, "disagree": 0}, "mean_difference": -31.0, "mean_absolute_difference_as_percent_of_the_mean_size": 7.7, "mean_absolute_difference_in_changes_between_members_as_percent_of_their_mean_size": 4.3}, "one-shot HSE06 against r²SCAN+rVV10": {"on_each_member's_sign": {"agree": 3, "disagree": 0}, "on_each_pair's_order": {"agree": 3, "disagree": 0}, "mean_difference": -47.2, "mean_absolute_difference_as_percent_of_the_mean_size": 11.8, "mean_absolute_difference_in_changes_between_members_as_percent_of_their_mean_size": 16.6}, "HSE06 against r²SCAN+rVV10": {"on_each_member's_sign": {"agree": 3, "disagree": 0}, "on_each_pair's_order": {"agree": 3, "disagree": 0}, "mean_difference": -47.4, "mean_absolute_difference_as_percent_of_the_mean_size": 11.8, "mean_absolute_difference_in_changes_between_members_as_percent_of_their_mean_size": 16.8}}}]}